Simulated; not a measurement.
{"conductor": "W (bcc)", "boundary": "Σ13 (510)[001] symmetric tilt boundary", "disorientation_deg": 22.6, "guest": "H", "series": ["The resistance that guests add to the Σ13 (510)[001] symmetric tilt boundary of W (bcc)", "The resistance that H adds to conductors' grain boundaries"], "method": "Landauer transmission at zero bias between two semi-infinite perfect crystals, from plane-wave PAW DFT in our DFT code, in r²SCAN, PBEsol, LAK (the meta-GGA of Lebeda, Aschebrock and Kümmel) and PBEsol+SOC (with spin–orbit coupling), all on one structure. The junction's potential comes from a slab of 81 atoms, with about 15 Å or more of each crystal, k-points that span 38 Å or more, a Gaussian smearing of 0.1 eV and no search for lower electronic states. Each crystal's potential comes from a bulk run of its own. The plane waves fade out smoothly around 510 eV in r²SCAN, 480 eV in PBEsol, 570 eV in LAK and 480 eV in PBEsol+SOC. The conductance per area, G, is averaged over the electrons' energies at 300 K, with the atoms at rest, and is summed over 2,110 inequivalent k-points in r²SCAN, which the program refined. With G₁ and G₂ the perfect crystals' ballistic conductances, the specific resistance is 1/G − (1/G₁ + 1/G₂)/2, a formula that takes the arriving electrons' directions to be randomised. 1 fΩ m² is 10⁻¹⁵ Ω m². Those sizes and methods are of the cell with 3.91 guests per nm². The clean boundary has the same cutoffs, in its own repeat.", "structure_found_by": "The clean boundary is flat, ordered and at 0 K. 2,259 trials on interatomic potentials, ranked by the learned potential PET-MAD, proposed its forms. r²SCAN relaxed the best in a periodic bicrystal, whose boundaries are about 13 Å apart, and this is the lowest that ended soundly, or the simplest that ties with it. It was then set between two perfect crystals at r²SCAN's lattice, which were held at the offset of that bicrystal's grains, and r²SCAN relaxed the 20 Å between them again, in a slab with about 7 Å or more of each. At 1.3 guests per nm², a learned potential proposed the guest's sites, r²SCAN relaxed 8 of them, and the lowest sound one was taken. Each denser cell starts from that site in a smaller repeat, with no new search, so it needn't be the lowest form at its coverage, and whether it would form wasn't calculated. Every cell was relaxed as a bicrystal with guests at one of its two boundaries, whose grains could part and slide, and then between perfect crystals as the clean one was. The guests are an ordered array, and not a random one. The dilute guest had no moment over 0.1 μB, so no cell has spin.", "tests": "On 15 ordered grain boundaries in 11 conductors, 25 Å of each crystal in the slab changed the resistance by at most 0.5%. Relaxing a region about 10 Å thicker around each of those boundaries changed its resistance by at most 2%. As a second code, SIESTA with TBtrans repeated 200 of our smaller ordered boundaries in PBEsol, on the same structures and by the same formula. Of those, 95 had a guest, and 183 were drawn at random. It gave no result on 2 more. Our DFT code's whole resistance differed from SIESTA's by a median 1.3%, and by at most 20%. In seven null tests, in which the guest was the host's own atom in a shaken supercell, the resistance came within 1.5% of the clean boundary's, and our margin for a real change is twice that. Without the refined run, what the guests add in the main method moved by a median 0.2% of the clean boundary's resistance, and by at most 3%, in 51 cells of 19 cases. A null test at copper's coherent twin was then 3.6% off, so without that run the margin is 7% at a boundary that reflects under a tenth.", "lab_check": "We found no usable measurement of what a known amount of an impurity adds to a boundary's resistance. On elemental metals' clean boundaries this method missed its lab check, as in earlier studies, since real polycrystals resisted up to several times as much.", "the_dilute_site": {"about": "In r²SCAN, PBEsol and RPBE, on r²SCAN's structures, scaled to each method's lattice, at a fixed length and at 0 K. A negative energy favours the boundary over the guest's lowest site in the bulk. In 20 tests, twice the area moved such an energy by about 0.04 eV on average (3 to 6% of the mean size), and by 0.2 eV at most. The lab check above isn't of these energies.", "sort": "an added atom", "distance_from_the_boundary's_plane_A": 0.27, "segregation_energy_eV": {"r²SCAN": -1.24, "PBEsol": -1.28, "RPBE": -1.19}}, "by_coverage": [{"guests_per_nm2": 1.3, "guests'_spacing_along_their_rows_and_between_those_A": [9.4, 8.2], "doubts": ["Some of these results are doubtful; see the notes after them."], "results": {"r²SCAN": {"specific_resistance_fOhm_m2": 0.74, "conductance_per_fOhm_m2": 0.5329, "perfect_crystal's_ballistic_conductance_per_fOhm_m2": 0.88, "percent_of_channels_reflected": 39.4, "program's_estimate_of_the_k_sum's_error_in_the_conductance_percent": 0.7}, "PBEsol": {"specific_resistance_fOhm_m2": 0.709, "conductance_per_fOhm_m2": 0.5717, "perfect_crystal's_ballistic_conductance_per_fOhm_m2": 0.962, "percent_of_channels_reflected": 40.5, "program's_estimate_of_the_k_sum's_error_in_the_conductance_percent": 0.7}, "LAK": {"specific_resistance_fOhm_m2": 0.8, "conductance_per_fOhm_m2": 0.4791, "perfect_crystal's_ballistic_conductance_per_fOhm_m2": 0.777, "percent_of_channels_reflected": 38.3, "program's_estimate_of_the_k_sum's_error_in_the_conductance_percent": 0.7}, "PBEsol+SOC": {"specific_resistance_fOhm_m2": 0.897, "conductance_per_fOhm_m2": 0.47, "perfect_crystal's_ballistic_conductance_per_fOhm_m2": 0.812, "percent_of_channels_reflected": 42.1, "program's_estimate_of_the_k_sum's_error_in_the_conductance_percent": 0.8}}, "clean_boundary's_specific_resistance_fOhm_m2": {"r²SCAN": 0.788, "PBEsol": 0.755, "LAK": 0.857, "PBEsol+SOC": 0.943}, "added_resistance_fOhm_m2": {"r²SCAN": -0.048, "PBEsol": -0.045, "LAK": -0.057, "PBEsol+SOC": -0.046}, "added_as_percent_of_the_clean": {"r²SCAN": -6, "PBEsol": -6, "LAK": -7, "PBEsol+SOC": -5}, "agreement": "All 4 methods with a value have it lower the resistance, by 5% to 7%.", "in_r²SCAN": {"guest's_neighbours_within_1.25_times_its_shortest_bonds_A": {"W": [1.94, 1.94, 2.01]}, "widening_over_the_clean_boundary_A": 0.02, "grains'_slide_from_the_start_A": 0.0, "largest_change_in_a_distance_under_3.5_A_from_the_start_A": 0.02, "guest's_Bader_charge_e": -0.47}, "notes_on_the_results": {"doubts": ["In r²SCAN and PBEsol and LAK and PBEsol+SOC this cell or the clean one lacks the second, refined self-consistent run, so their difference is less sure."]}}, {"guests_per_nm2": 3.91, "guests'_spacing_along_their_rows_and_between_those_A": [3.2, 8.1], "doubts": ["Some of these results are doubtful; see the notes after them."], "results": {"r²SCAN": {"specific_resistance_fOhm_m2": 0.701, "conductance_per_fOhm_m2": 0.5442, "perfect_crystal's_ballistic_conductance_per_fOhm_m2": 0.88, "percent_of_channels_reflected": 38.1, "program's_estimate_of_the_k_sum's_error_in_the_conductance_percent": 0.7}, "PBEsol": {"specific_resistance_fOhm_m2": 0.688, "conductance_per_fOhm_m2": 0.5777, "perfect_crystal's_ballistic_conductance_per_fOhm_m2": 0.959, "percent_of_channels_reflected": 39.8, "program's_estimate_of_the_k_sum's_error_in_the_conductance_percent": 0.7}, "LAK": {"specific_resistance_fOhm_m2": 0.762, "conductance_per_fOhm_m2": 0.4877, "perfect_crystal's_ballistic_conductance_per_fOhm_m2": 0.776, "percent_of_channels_reflected": 37.2, "program's_estimate_of_the_k_sum's_error_in_the_conductance_percent": 0.7}, "PBEsol+SOC": {"specific_resistance_fOhm_m2": 0.87, "conductance_per_fOhm_m2": 0.476, "perfect_crystal's_ballistic_conductance_per_fOhm_m2": 0.813, "percent_of_channels_reflected": 41.4, "program's_estimate_of_the_k_sum's_error_in_the_conductance_percent": 0.8}}, "clean_boundary's_specific_resistance_fOhm_m2": {"r²SCAN": 0.788, "PBEsol": 0.755, "LAK": 0.857, "PBEsol+SOC": 0.943}, "added_resistance_fOhm_m2": {"r²SCAN": -0.088, "PBEsol": -0.066, "LAK": -0.095, "PBEsol+SOC": -0.073}, "added_as_percent_of_the_clean": {"r²SCAN": -11, "PBEsol": -9, "LAK": -11, "PBEsol+SOC": -8}, "agreement": "All 4 methods with a value have it lower the resistance, by 8% to 11%.", "in_r²SCAN": {"guest's_neighbours_within_1.25_times_its_shortest_bonds_A": {"W": [1.94, 1.94, 2.0]}, "widening_over_the_clean_boundary_A": 0.05, "grains'_slide_from_the_start_A": 0.01, "largest_change_in_a_distance_under_3.5_A_from_the_start_A": 0.07, "guest's_Bader_charge_e": -0.46}, "notes_on_the_results": {"doubts": ["In r²SCAN and PBEsol and LAK and PBEsol+SOC this cell or the clean one lacks the second, refined self-consistent run, so their difference is less sure."]}}], "the_boundary": {"about": "In r²SCAN, for the clean boundary in the periodic bicrystal. A bond joins atoms within 3.83 Å. An atom is disturbed if its neighbours lie, as a root mean square, over a tenth of the shortest bond from their places in either grain.", "lattice_constants_A": [3.169, 3.169, 3.169], "energy_J_m2": 2.472, "excess_volume_A3_per_A2": 0.27, "repeat's_area_A2": 25.6, "the_boundary's_plane_is": "a mirror", "disturbed_atoms_per_nm2": 23.4, "net_bonds_missing_per_nm2": 11.7, "shortest_distances_A": {"bicrystal": {"W–W": 2.57}, "bulk": {"W–W": 2.74}}}, "structure_at_3.91_guests_per_nm2": {"guest's_place_among_the_atoms_between_counted_from_0": 15, "repeat_in_the_plane_A": [[3.169, 0.0, 0.0], [-1.5845, 8.0794, 0.0]], "lower_crystal": {"fills_the_heights_below_A": 3.244, "vectors_A": [[3.169, 0.0, 0.0], [1.5845, 8.0794, 0.0], [0.0, -3.1074, 0.6215]], "atoms_A": [["W", -0.793, 4.041, 6.662]]}, "atoms_between_A": [["W", 2.376, 3.417, 3.554], ["W", 2.376, 0.309, 4.173], ["W", 0.791, 5.28, 4.798], ["W", 0.791, 2.178, 5.421], ["W", -0.793, 7.145, 6.035], ["W", -0.793, 4.041, 6.67], ["W", 2.376, 0.929, 7.272], ["W", 0.791, 5.896, 7.922], ["W", 0.791, 2.808, 8.53], ["W", -0.793, 7.751, 9.106], ["W", -0.794, 4.655, 9.822], ["W", 2.376, 1.569, 10.331], ["W", 0.791, 6.47, 11.04], ["W", 0.791, 3.456, 11.694], ["W", 0.791, 0.274, 12.056], ["H", 0.791, 6.425, 13.036], ["W", 2.375, 2.094, 13.356], ["W", -0.794, 5.347, 13.361], ["W", 0.791, 0.254, 14.651], ["W", 0.791, 3.466, 15.003], ["W", 0.791, 6.473, 15.653], ["W", 2.375, 1.573, 16.37], ["W", -0.794, 4.661, 16.88], ["W", -0.794, 7.755, 17.592], ["W", 0.79, 2.811, 18.168], ["W", 0.79, 5.901, 18.776], ["W", 2.375, 0.933, 19.427], ["W", -0.794, 4.046, 20.028], ["W", -0.794, 7.149, 20.664], ["W", 0.79, 2.182, 21.278], ["W", 0.79, 5.285, 21.901], ["W", 2.375, 0.314, 22.526], ["W", 2.375, 3.422, 23.144]], "upper_crystal": {"fills_the_heights_above_A": 23.455, "vectors_A": [[-3.169, 0.0, 0.0], [-1.5845, -8.0794, 0.0], [0.0, 3.1074, 0.6215]], "atoms_A": [["W", -0.794, 4.045, 20.037]]}}, "run_times": ["r²SCAN relaxation between two leads, in our DFT code (54 atoms): 9 s on one H200.", "r²SCAN relaxation of a bicrystal and its third vector, in our DFT code (127 atoms): 118 s on 32 vCPUs (AMD EPYC).", "r²SCAN relaxation of a bicrystal and its third vector, in our DFT code (126 atoms): 12 s on one H100.", "r²SCAN relaxation between two leads, in our DFT code, 2 runs (55 to 163 atoms): 61 to 318 s each on 32 vCPUs (AMD EPYC).", "r²SCAN transmission in our DFT code, 3 runs (80 to 241 atoms): 84 to 546 s each on one H100.", "PBEsol transmission in our DFT code (241 atoms): 6,396 s on 32 vCPUs (AMD EPYC).", "LAK transmission in our DFT code, 3 runs (80 to 241 atoms): 126 to 1,626 s each on one H100.", "transmission in our DFT code, with no result as it ran out of memory: 223 s on one H100.", "PBEsol+SOC transmission in our DFT code, in which at least one calculation stopped for want of memory: 3 s on 32 vCPUs (AMD EPYC).", "PBEsol+SOC transmission in our DFT code, 3 runs (80 to 241 atoms): 260 to 7,025 s each on one H100.", "PBEsol transmission in our DFT code, 2 runs (80 to 81 atoms): 67 to 147 s each on one H100.", "r²SCAN relaxation of a bicrystal and its third vector, in our DFT code, 2 runs (42 to 43 atoms): 43 to 94 s each on 16 vCPUs (Intel Xeon)."]}